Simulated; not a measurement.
{"formula": "Li3Tb2TmSe6", "space_group": "C2/m", "property": "effective masses", "method": {"name": "r²SCAN without spin–orbit coupling or phonons, as the bare bands' conductivity masses, averaged over each edge's carriers at 300 K", "program": "Our DFT code and BoltzTraP2 26.3.1", "known_error": "We have no test with 4f electrons in the core, and in our tests against HSE06 with spin–orbit coupling, r²SCAN's mean masses were 8% off for the electrons of 12 semiconductors and 13% off for the holes of nine, which were mostly too light."}, "notes": ["A carrier's mass is the harmonic mean over directions.", "The distance to the next band is the least at one k-point, among the states within 0.1 eV of the edge.", "Real 4f levels, which are left out, can lie within the gap, and then take the place of a band edge.", "Coordinates of k are in the reciprocal axes of the conventional cell.", "The remaining notes are on the crystal's structure and ground state.", "Tb and Tm are calculated as trivalent, with their 4f electrons held in the core, so those moments and levels are left out. Their PAW files are pslibrary's, regenerated with an added f projector that was set by agreement with VASP.", "Tm's empty 4f level may really lie below the conduction band, and narrow the gap.", "The gap in r²SCAN is typically 20 to 30% too narrow, by our tests."], "values": {"electron_mass_mₑ": 0.44, "electron_masses_by_direction_mₑ": {"along a": 0.41, "along b": 0.41, "normal to the ab plane": 0.54}, "electron_density_of_states_mass_mₑ": 1.2, "effective_density_of_conduction_states_at_300_K_per_cm3": 3.1e+19, "conduction_bottom_at": "zone-boundary point k = (0.5, 0.5, −0.5)", "distance_to_the_next_conduction_band_eV": 0.56, "hole_mass_mₑ": 0.77, "hole_masses_by_direction_mₑ": {"normal to the ab plane": 0.35, "along a": 1.8, "along b": 1.9}, "hole_density_of_states_mass_mₑ": 2.2, "effective_density_of_valence_states_at_300_K_per_cm3": 7.9e+19, "valence_top_at": "near k = (0, 0.23, 0)", "distance_to_the_next_valence_band_eV": 0.01}, "structure": {"cell": {"a": 7.015, "b": 12.152, "c": 6.894, "beta": 109.82}, "sites": [["Li", "2a", 0, 0, 0], ["Li", "4g", 0, 0.3345, 0], ["Tb", "4h", 0, 0.1668, 0.5], ["Tm", "2d", 0, 0.5, 0.5], ["Se", "4i", 0.2546, 0, 0.7504], ["Se", "8j", 0.2481, 0.3356, 0.7512]], "relaxed_in": "r²SCAN", "starting_structure": "a calculated one from the Alexandria database"}, "ground_state": {"method": "r²SCAN", "program": "our DFT code", "energy_above_hull_meV_per_atom": 1, "magnetic_order_without_4f_moments": "none"}, "notes_on_the_results": {"notes": ["The valence band comes within 0.02 eV of its top at a point near k = (0.12, 0.15, −0.03) too."]}, "run_times": {"this_property": ["Our DFT code, r²SCAN single point with band energies, 6 runs (12 atoms, 36 k-points): from 7 s (bands at 129 k-points) to 31 s (bands at 268 k-points) on 16 vCPUs, summing to 98 s.", "Our DFT code, r²SCAN single point with band energies (12 atoms, 36 k-points, bands at 1 k-point): 21 s on 4 vCPUs (Intel Xeon).", "BoltzTraP2, band interpolation and Boltzmann transport (12 atoms, 5 bands, 716 irreducible k-points): 34 s on 4 vCPUs (AMD EPYC).", "Together these used 30 vCPU-minutes."]}}